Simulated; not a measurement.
{"material": "amorphous SiO₂/largely crystalline HfO₂ with an oxide layer of 75% U and 25% Yb", "family": "dipole layers between amorphous silica and largely crystalline hafnia", "design": {"dopant": "U", "codopant": "Yb", "share": 25}, "added_cations_1e14_per_cm2": {"U": 5.44, "Yb": 1.81}, "method": "Learned potentials made this structure. NEP89 quenched the two films, and PET-MAD relaxed them, and then, with every mass set to 25 u, melted the middle of the stack at 5000 K, held it at 3200 K for 4.5 ps, cooled it to 1400 K in 9 ps and then to 100 K, and relaxed it. r²SCAN in VASP at 420 eV (PAW, Γ point, dipole correction) then relaxed it for up to 12 steps, towards 0.12 eV/Å. Atoms tagged 0 stayed where the potentials put them, and those tagged 2 moved as one body. A threshold shift is the vacuum step of a blank, which is the same stack with a layer of HfO₂, less this stack's. The learned potential is poor for open 4f shells, so it melted Lu in place of Yb, and only the DFT relaxation tells the two apart. There Yb is trivalent, with its 4f electrons held in the core, so their levels are left out of the gap. Our DFT code has no PAW file of Eu, Gd or Yb with 4f in the core, so VASP calculated these cells. The undoped ones are our DFT code's.", "check_against_measurements": "This method missed its check: for six elements, differences between mean shifts were 0.32 V off, where 0.25 was allowed and predicting no change gives 0.44. That supports a large change's direction, and not its size. The other quantities are unchecked. No measured shift was compared for U. No measured shift was compared for Yb.", "limits": "There is no silicon channel, gate metal or fixed charge, and the layer was put at the interface by hand. The potentials have no explicit long-range electrostatics. PET-MAD's energies favour large dipoles more than r²SCAN's do, so it probably exaggerates differences between layers. The slab's free faces can set its gap. The melt's height is fixed by an assumed volume for each oxide, which the added thickness mostly repeats.", "note": "This is one small glass. Its step scatters from glass to glass by 0.6 to 1.2 V, depending on the layer, so only the mean of many is a prediction. A state's shares are of its weight inside VASP's PAW spheres, and another division would give other shares.", "zero_of_the_shifts": "The blank only adds HfO₂ to HfO₂, which should shift nothing, yet its vacuum step lies 0.26 ± 0.05 V from that of the stack with no layer, for an unknown cause. So the zero of these shifts is unsure by about that much, and those from the blank were mostly more negative than the measured ones. This layer's mean shift is negative from the blank and positive from the stack with no layer, so the calculation doesn't show which way it moves a threshold.", "threshold_shift_of_all_cells_V": {"mean": -0.079, "standard_error": 0.065, "cells": 127, "mean_from_the_stack_with_no_layer": 0.186}, "r2SCAN": {"vacuum_step_hafnia_less_silica_eV": -1.879, "slab_gap_eV": 1.67, "highest_filled_state_shares": {"O": 0.67, "Si": 0.0, "Hf": 0.0, "Yb": 0.0, "U": 0.32}, "lowest_empty_state_shares": {"O": 0.02, "Si": 0.0, "Hf": 0.0, "Yb": 0.0, "U": 0.98}, "threshold_shift_V": 0.235, "largest_force_left_eV_per_angstrom": 1.07, "dopants": {"U": {"effective_coordination_number": 3.99, "oxygen_bond_angstrom": 1.976, "share_of_its_oxygens_on_Si": 0.22, "share_of_its_oxygens_on_Hf": 0.26}, "Yb": {"effective_coordination_number": 5.29, "oxygen_bond_angstrom": 2.196, "share_of_its_oxygens_on_Si": 0.18, "share_of_its_oxygens_on_Hf": 0.55}}, "Si_O_Si_bridges": 44, "oxygens_on_one_Si": 8, "O_O_bonds": 0}, "structure_from_the_learned_potentials": {"cell_angstrom": [10.5, 10.5, 30.0], "elements": "O Si Si O O Si Si O O Si O O Si O O O O O Si O O O O O O O O O Si O O Si O O O Si Si O O O Si O O O Si O O Si O O Si Si Si O Si O O O O Si O O Si Si Si O Si Si O O O O O O Hf O Hf Hf O O O O Hf Hf O Hf O O O O O O Hf Hf O O Hf Hf O O Hf O O Hf Hf O O O O Hf Hf O O Hf O O Hf O O O O O Hf O O Hf O Hf O Hf O O O O Hf O O O Hf O O O O Hf O O O O O Yb O U O Yb U O O U O O U O U U O O O O O O O O O", "tags": "01110100000101101000111101010101000000001111011110100011100101011101100111221122212122111222121122112212222111121121112212121211122222121122112111111111111111111111111111111", "positions_angstrom": [[0.079, 10.281, 7.583], [6.94, 10.258, 16.245], [7.082, 5.714, 10.68], [1.004, 3.699, 9.78], [1.404, 2.57, 7.379], [6.891, 3.203, 9.026], [5.028, 10.358, 6.948], [2.867, 2.865, 5.269], [10.083, 4.404, 7.603], [9.795, 4.608, 5.992], [2.537, 8.238, 8.352], [5.846, 2.2, 9.751], [1.362, 2.436, 5.758], [9.125, 8.23, 11.32], [5.915, 1.077, 16.193], [9.0, 10.304, 5.424], [7.772, 6.777, 9.658], [5.268, 10.115, 8.527], [1.043, 3.939, 8.179], [8.203, 4.44, 5.64], [8.747, 9.066, 8.821], [5.738, 6.304, 11.395], [9.942, 2.77, 11.698], [0.703, 9.088, 10.036], [4.459, 1.349, 6.644], [10.42, 10.176, 12.539], [0.972, 0.906, 5.368], [4.343, 8.194, 10.267], [0.024, 10.211, 5.946], [0.594, 5.212, 12.019], [4.045, 9.175, 6.414], [5.876, 1.577, 11.263], [6.815, 3.069, 7.423], [0.403, 8.743, 5.424], [2.076, 5.134, 7.784], [9.358, 0.05, 8.636], [3.682, 5.298, 8.006], [0.218, 3.483, 5.231], [10.279, 6.094, 5.542], [7.656, 1.917, 5.305], [4.307, 6.63, 10.746], [0.988, 7.79, 12.315], [8.092, 5.342, 11.869], [0.005, 0.193, 16.882], [0.621, 7.326, 6.165], [3.971, 5.567, 9.564], [8.387, 2.942, 9.584], [5.308, 9.481, 10.034], [6.788, 9.044, 10.462], [2.228, 7.192, 5.954], [0.074, 8.952, 11.566], [4.264, 2.882, 6.115], [7.805, 0.562, 6.169], [8.265, 0.832, 7.714], [8.836, 1.993, 10.812], [2.462, 0.577, 11.772], [6.538, 4.653, 9.595], [6.435, 10.212, 6.165], [4.238, 3.925, 7.373], [1.534, 6.484, 11.551], [4.31, 6.599, 7.253], [1.24, 6.596, 9.97], [3.308, 7.849, 6.963], [0.769, 3.654, 11.392], [1.115, 7.891, 9.004], [9.59, 0.763, 10.044], [7.058, 3.302, 5.852], [8.122, 8.28, 10.06], [3.118, 6.383, 11.834], [5.545, 3.432, 5.236], [0.199, 7.421, 7.749], [7.501, 1.511, 11.621], [6.922, 3.558, 16.89], [7.061, 7.001, 17.389], [4.263, 3.707, 23.243], [0.381, 3.71, 24.718], [5.798, 8.962, 20.688], [0.391, 8.792, 17.397], [5.678, 5.462, 22.76], [3.149, 5.457, 22.955], [2.823, 0.206, 24.766], [1.796, 8.712, 18.83], [6.927, 1.956, 24.344], [0.739, 5.453, 20.625], [8.4, 5.458, 22.956], [6.928, 8.956, 24.344], [9.661, 9.043, 19.161], [9.789, 7.151, 20.975], [1.33, 8.753, 15.562], [8.072, 7.206, 24.767], [5.632, 3.71, 24.716], [5.676, 1.96, 22.758], [3.281, 3.754, 19.315], [1.678, 8.955, 24.345], [4.56, 0.268, 21.126], [1.862, 7.252, 20.873], [1.677, 5.456, 24.346], [4.264, 7.208, 23.245], [5.769, 9.085, 15.989], [7.048, 7.449, 20.313], [1.677, 1.956, 24.344], [0.382, 0.21, 24.717], [4.618, 5.49, 19.073], [9.515, 3.707, 23.244], [9.514, 7.209, 23.244], [0.381, 7.212, 24.72], [0.427, 1.961, 22.76], [2.115, 5.493, 19.056], [9.756, 0.233, 21.106], [8.676, 6.919, 19.012], [5.964, 5.477, 20.592], [3.15, 8.956, 22.956], [9.828, 1.996, 19.136], [8.525, 3.664, 19.59], [8.073, 0.206, 24.766], [4.54, 3.756, 21.041], [8.534, 0.378, 19.271], [9.809, 3.671, 21.16], [2.822, 7.204, 24.768], [3.149, 1.959, 22.954], [4.5, 8.909, 19.181], [8.399, 8.958, 22.956], [3.297, 7.161, 19.381], [2.823, 3.706, 24.769], [2.048, 3.187, 12.217], [9.513, 0.208, 23.242], [1.959, 2.004, 18.918], [5.91, 1.969, 20.632], [9.408, 7.682, 14.05], [4.263, 0.208, 23.243], [5.631, 0.212, 24.716], [0.428, 5.462, 22.761], [8.4, 1.958, 22.954], [5.631, 7.21, 24.719], [0.594, 8.932, 20.67], [0.428, 8.96, 22.76], [7.41, 5.285, 19.152], [8.108, 10.255, 15.163], [6.928, 5.456, 24.345], [5.678, 8.96, 22.761], [4.552, 7.151, 21.104], [7.339, 2.059, 19.154], [8.073, 3.706, 24.768], [0.692, 1.914, 20.635], [9.882, 5.265, 19.146], [2.872, 0.291, 16.978], [7.049, 0.05, 20.604], [7.523, 10.084, 17.744], [0.494, 3.253, 16.507], [3.334, 0.247, 19.282], [7.252, 6.123, 14.646], [5.269, 3.022, 16.315], [3.572, 7.659, 17.052], [10.126, 10.142, 14.586], [1.588, 1.841, 16.673], [4.546, 7.24, 14.629], [5.074, 0.16, 11.107], [9.133, 5.901, 13.719], [1.758, 0.133, 20.721], [4.908, 4.901, 15.832], [3.462, 8.942, 15.622], [4.617, 2.051, 19.1], [3.027, 1.552, 13.146], [5.887, 6.817, 15.963], [3.656, 10.031, 14.135], [7.061, 3.708, 21.029], [9.241, 4.169, 14.12], [9.701, 7.28, 17.295], [3.618, 2.379, 14.807], [1.828, 3.665, 20.808], [1.268, 1.155, 14.655], [5.006, 2.284, 12.41], [3.333, 3.297, 17.227]]}, "structure_after_r2SCAN": {"cell_angstrom": [10.5, 10.5, 30.0], "elements": "O Si Si O O Si Si O O Si O O Si O O O O O Si O O O O O O O O O Si O O Si O O O Si Si O O O Si O O O Si O O Si O O Si Si Si O Si O O O O Si O O Si Si Si O Si Si O O O O O O Hf O Hf Hf O O O O Hf Hf O Hf O O O O O O Hf Hf O O Hf Hf O O Hf O O Hf Hf O O O O Hf Hf O O Hf O O Hf O O O O O Hf O O Hf O Hf O Hf O O O O Hf O O O Hf O O O O Hf O O O O O Yb O U O Yb U O O U O O U O U U O O O O O O O O O", "tags": "01110100000101101000111101010101000000001111011110100011100101011101100111221122212122111222121122112212222111121121112212121211122222121122112111111111111111111111111111111", "positions_angstrom": [[0.079, 10.281, 7.583], [6.605, 9.898, 15.985], [7.117, 5.718, 10.729], [0.999, 3.659, 9.778], [1.404, 2.57, 7.379], [6.897, 3.177, 9.026], [5.028, 10.358, 6.948], [2.867, 2.865, 5.269], [10.083, 4.404, 7.603], [9.795, 4.608, 5.992], [2.537, 8.238, 8.352], [5.85, 2.15, 9.716], [1.362, 2.436, 5.758], [9.08, 8.199, 11.305], [5.279, 0.325, 16.241], [9.0, 10.304, 5.424], [7.729, 6.763, 9.638], [5.268, 10.115, 8.527], [1.043, 3.939, 8.179], [8.203, 4.44, 5.64], [8.761, 9.053, 8.807], [5.751, 6.287, 11.422], [9.9, 2.763, 11.714], [0.713, 9.024, 10.049], [4.459, 1.349, 6.644], [10.42, 10.154, 12.433], [0.972, 0.906, 5.368], [4.368, 8.166, 10.232], [0.024, 10.211, 5.946], [0.702, 5.108, 12.014], [4.045, 9.175, 6.414], [5.864, 1.561, 11.236], [6.815, 3.069, 7.423], [0.403, 8.743, 5.424], [2.076, 5.134, 7.784], [9.358, 0.05, 8.636], [3.682, 5.298, 8.006], [0.218, 3.483, 5.231], [10.279, 6.094, 5.542], [7.656, 1.917, 5.305], [4.335, 6.614, 10.739], [0.837, 7.641, 12.337], [8.189, 5.481, 11.912], [-0.23, -0.393, 16.448], [0.621, 7.326, 6.165], [3.999, 5.542, 9.565], [8.401, 2.899, 9.554], [5.303, 9.471, 10.019], [6.794, 9.067, 10.433], [2.228, 7.192, 5.954], [0.046, 8.877, 11.537], [4.264, 2.882, 6.115], [7.805, 0.562, 6.169], [8.265, 0.832, 7.714], [8.832, 1.972, 10.797], [2.433, 0.462, 11.442], [6.583, 4.587, 9.713], [6.435, 10.212, 6.165], [4.238, 3.925, 7.373], [1.535, 6.416, 11.522], [4.31, 6.599, 7.253], [1.236, 6.553, 9.95], [3.308, 7.849, 6.963], [0.775, 3.567, 11.391], [1.124, 7.857, 8.995], [9.597, 0.742, 10.051], [7.058, 3.302, 5.852], [8.101, 8.265, 10.02], [3.116, 6.426, 11.803], [5.545, 3.432, 5.236], [0.199, 7.421, 7.749], [7.487, 1.498, 11.606], [6.915, 2.456, 16.082], [6.895, 6.733, 17.254], [4.195, 3.178, 22.844], [0.313, 3.181, 24.319], [5.722, 8.414, 20.316], [0.217, 8.232, 16.953], [5.61, 4.933, 22.362], [3.081, 4.928, 22.556], [2.755, -0.323, 24.367], [1.616, 8.113, 18.41], [6.858, 1.427, 23.945], [0.624, 4.96, 20.262], [8.332, 4.928, 22.557], [6.859, 8.426, 23.945], [9.51, 8.471, 18.744], [9.707, 6.632, 20.592], [1.449, 7.969, 15.347], [8.004, 6.676, 24.369], [5.564, 3.181, 24.317], [5.608, 1.431, 22.359], [3.152, 3.277, 19.079], [1.61, 8.425, 23.946], [4.5, -0.225, 20.722], [1.771, 6.748, 20.504], [1.609, 4.927, 23.947], [4.196, 6.678, 22.846], [5.714, 8.547, 15.594], [6.959, 6.858, 19.984], [1.609, 1.427, 23.945], [0.314, -0.319, 24.318], [4.504, 4.951, 18.748], [9.447, 3.178, 22.845], [9.446, 6.679, 22.845], [0.313, 6.682, 24.321], [0.359, 1.432, 22.361], [2.013, 4.971, 18.732], [9.667, -0.303, 20.696], [8.528, 6.376, 18.578], [5.897, 4.964, 20.208], [3.082, 8.427, 22.557], [9.76, 1.444, 18.742], [8.448, 3.139, 19.21], [8.005, -0.324, 24.368], [4.456, 3.203, 20.693], [8.455, -0.157, 18.868], [9.715, 3.128, 20.766], [2.754, 6.675, 24.369], [3.081, 1.43, 22.556], [4.38, 8.405, 18.86], [8.331, 8.428, 22.557], [3.189, 6.651, 19.007], [2.755, 3.177, 24.37], [2.013, 2.938, 12.19], [9.445, -0.321, 22.844], [1.9, 1.534, 18.604], [5.851, 1.444, 20.257], [9.228, 8.028, 14.129], [4.194, -0.322, 22.844], [5.563, -0.318, 24.318], [0.36, 4.932, 22.362], [8.332, 1.429, 22.555], [5.563, 6.681, 24.32], [0.475, 8.383, 20.259], [0.36, 8.431, 22.361], [7.282, 4.694, 18.681], [7.526, 10.383, 14.805], [6.86, 4.927, 23.946], [5.61, 8.431, 22.362], [4.469, 6.631, 20.715], [7.256, 1.543, 18.76], [8.005, 3.177, 24.369], [0.59, 1.38, 20.272], [9.758, 4.754, 18.785], [2.587, -0.264, 16.693], [6.962, -0.496, 20.171], [7.419, 9.616, 17.34], [0.281, 2.804, 16.422], [3.254, -0.257, 18.907], [7.382, 6.049, 14.543], [5.1, 2.413, 16.364], [3.669, 7.135, 16.793], [9.526, 10.289, 14.335], [1.367, 1.358, 16.419], [4.396, 6.794, 14.39], [5.058, 0.128, 11.132], [9.257, 6.165, 13.706], [1.654, -0.411, 20.292], [5.159, 4.406, 15.807], [3.403, 8.489, 15.352], [4.557, 1.619, 18.699], [3.041, 1.26, 12.912], [5.754, 6.36, 15.772], [3.409, 9.585, 13.823], [6.981, 3.192, 20.626], [9.612, 4.474, 14.196], [9.544, 6.703, 16.824], [3.596, 1.861, 14.65], [1.71, 3.158, 20.495], [1.037, 0.978, 14.463], [4.945, 2.258, 12.345], [3.241, 2.881, 16.929]]}, "run_times": ["melt and quench of 2 cells with the learned potential PET-MAD, 64 runs (173 atoms): 2,969 to 5,810 s each on 4 vCPUs (AMD EPYC, Intel Xeon).", "r²SCAN relaxation in VASP, 127 runs (173 atoms): 1,730 to 6,597 s each on 16 vCPUs (AMD EPYC, Intel Xeon).", "HSE06 single point in VASP, 4 runs (173 atoms): 1,782 to 3,195 s each on 16 vCPUs (AMD EPYC, Intel Xeon).", "r²SCAN relaxation in VASP, with no result as it passed its time limit: 24,004 s on 16 vCPUs (Intel Xeon)."]}